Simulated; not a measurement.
{"formula": "BaY2F8", "space_group": "C2/m", "property": "dielectric response", "method": {"name": "r²SCAN perturbation theory, at 0 K", "program": "dft", "known_error": "In our tests against measurements, in r²SCAN, electronic permittivities of main-group and closed-shell compounds were typically 4% too high (65 crystals), and static ones under 20 were 4% off (85, mostly measured at room temperature)."}, "notes": ["The indices and the reflectance, at normal incidence, hold well below the gap and above the vibrations, and the polarisability is by Clausius and Mossotti's relation. A single permittivity is a mean over directions, and the single index and the reflectance follow from the mean electronic permittivity. The principal indices are listed lowest first, and the birefringence is their spread.", "Tensors have x along a and y in the plane of a and b, and a Born tensor is that of the atom at its site's listed position, with a row for each direction of the field. An element's sites are numbered in the structure's order.", "The listed frequencies are harmonic, at Γ and transverse, with each degenerate set given once. Stability away from Γ wasn't calculated.", "The remaining notes are on the crystal's structure and ground state.", "The gap of a halide in r²SCAN is typically 25 to 35% too narrow, by our tests."], "structure": {"cell": {"a": 6.979, "b": 10.497, "c": 4.267, "beta": 99.88}, "sites": [["Ba", "2a", 0, 0, 0], ["Y", "4h", 0, 0.3239, 0.5], ["F", "4g", 0, 0.2587, 0], ["F", "4i", 0.3913, 0, 0.2216], ["F", "8j", 0.1873, 0.1398, 0.5629]], "relaxed_in": "r²SCAN", "starting_structure": "a calculated one from the Materials Project"}, "values": {"static_permittivity": 10.0, "electronic_permittivity": 2.45, "ionic_permittivity": 7.58, "refractive_index": 1.57, "principal_refractive_indices": [1.553, 1.566, 1.58], "birefringence": 0.027, "reflectance_below_the_gap": 0.049, "electronic_polarisability_Å3_per_formula_unit": 12.0, "static_permittivity_tensor": [[10.4, 0, 0.4], [0, 8.89, 0], [0.4, 0, 10.8]], "electronic_permittivity_tensor": [[2.45, 0, -0.01], [0, 2.5, 0], [-0.01, 0, 2.41]], "born_charges_e": [{"site": "Ba", "mean": 2.69, "tensor": [[2.61, 0, 0.05], [0, 2.79, 0], [0.11, 0, 2.68]]}, {"site": "Y", "mean": 3.7, "tensor": [[3.76, 0, -0.07], [0, 3.81, 0], [-0.12, 0, 3.53]]}, {"site": "F1", "mean": -1.27, "tensor": [[-0.78, 0, 0.17], [0, -1.15, 0], [0.2, 0, -1.89]]}, {"site": "F2", "mean": -1.24, "tensor": [[-1.09, 0, -0.28], [0, -1.61, 0], [-0.26, 0, -1.03]]}, {"site": "F3", "mean": -1.26, "tensor": [[-1.6, 0.04, 0.08], [0.07, -1.22, 0.04], [0.06, 0.05, -0.97]]}], "infrared_active_frequencies_cm-1": [76, 114, 136, 146, 187, 194, 230, 252, 253, 274, 276, 327, 334, 398, 451], "permittivity_that_each_adds": [1.33, 1.16, 0.77, 0.32, 0.43, 0.02, 0.4, 0.13, 0.54, 1.15, 0.74, 0.27, 0.06, 0.27, 0.01], "other_optical_frequencies_cm-1": [106, 111, 172, 197, 211, 240, 257, 273, 305, 322, 335, 356, 372, 397, 419], "highest_polar_longitudinal_frequency_cm-1": 504}, "measured": ["Measured: refractive index 1.51 (monoclinic, at 1000 nm, average over directions)."], "ground_state": {"method": "r²SCAN", "program": "dft", "energy_above_hull_meV_per_atom": 0, "magnetic_order": "none"}, "notes_on_the_results": {"notes": ["Of the 7.58 that the ions add to the mean permittivity, 1.33 comes from the vibration at 76 cm⁻¹ (kinetic energy 71% Ba, 16% Y and 14% F), 1.16 from that at 114 cm⁻¹ (60% Ba and 33% F) and 1.15 from that at 274 cm⁻¹ (59% F and 40% Y). The polar vibrations' mean frequency, weighted by what each adds and taken over inverse squares, is 132 cm⁻¹.", "The lowest optical vibration's kinetic energy is 71% Ba, 16% Y and 14% F, and the highest one's 99% F.", "The structure's symmetry forbids piezoelectricity."]}, "run_times": {"this_property": ["r²SCAN DFPT Γ-point phonons, permittivity and Born charges with their ground state (11 atoms, 72 k-points, further k-points of its own for the field's response): 19 s on 16 vCPUs (AMD EPYC)."]}}